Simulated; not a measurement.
{"property": "energy of a planar fault", "host": "BN", "host_structure": "zinc-blende", "fault": "intrinsic stacking fault on (1 1 1)", "condition": "−3% of normal strain", "series": ["The intrinsic stacking fault on (1 1 1) in zinc-blende BN, by normal strain"], "definition": "The energy is the excess over the perfect crystal, for each unit of the fault's area. The strain lies along the normal, with the plane's lattice held. Every functional's energy is at r²SCAN's constant normal stress, and counts the work done against that, which is most of the strain's effect, so their agreement on it says little.", "method": "r²SCAN, with plane waves and PAW, in a periodic cell of 46 atoms with no vacuum, and one fault in its 47 Å. The stacking defines the structure, so none was searched for. The atoms and the cell relaxed along the normal, keeping the threefold symmetry. The plane waves faded out smoothly about a cutoff of 510 eV, with Gaussian smearing of 0.01 eV, and energies are taken to zero width. It was relaxed on 11×11×1 k-points, and its energy is on 18×18×1. The DFT code's search for lower electronic states ran on each final structure, and included magnetic ones. HSE06, PBEsol and LDA repeated it as single points on r²SCAN's structures, at 480, 480 and 480 eV. The structures were scaled by 0.999 for PBEsol and 0.992 for LDA, which brings the pure host to that functional's own volume. HSE06 took the coarser mesh, and its energies add r²SCAN's change from that to the finer one. TASK gave band edges alone. There is no spin–orbit coupling, and no vibration or temperature. Neighbours are listed out to 1.91 Å, or to 1.22 times the nearest one's distance if that is more.", "known_errors": "Against measured intrinsic, I2 and single Shockley faults in 20 semiconductors, the median error was 10% (6 mJ/m²) in r²SCAN, 11% in HSE06, 18% in PBEsol and 29% in LDA. r²SCAN missed by a factor of 1.7 to 4.6 in ZnO, where it was low, and in GaN, InN, BeO, ZnS and ZnSe, where it was high. Other stackings' energies weren't checked. Cells half as long again moved 14 faults' energies by 1.2 mJ/m² (0.5%) on average, and at most by 9 (2.5%). The effect of strain or of carriers hasn't been checked against measurements.", "fault_energy_mJ_per_m2": {"r2SCAN": 341, "HSE06": 340, "PBEsol": 312, "LDA": 329}, "agreement": "The methods agree on the sign. They span 29, or 9% of their mean size.", "band_edges": {"about": "These are one-electron levels of the repeated cell, with no exciton. Each shift is from the perfect crystal's edge, aligned by the atoms' potentials midway between faults, and a narrowing over the gap means that the bands overlap. r²SCAN looked for the edges at the crystal's valleys and along lines of the plane's zone, and the other functionals took its best k-points, which are in the cell's first two reciprocal vectors. A share is a level's within 4 Å of a fault's middle, where 17% of the atoms lie. A level that the fault binds weakly or repels depends on the faults' spacing, and on the field that their steps of potential leave between them. A shift away from the gap comes from the repetition, and a lone fault has none. Against 12 measured falls of an exciton's energy at stacking faults, HSE06's narrowing had a median error of 23% (0.03 eV). It was within 15% for six of seven faults in 4H-SiC and 78% too large for the (4,1) fault, and 31 to 52% too small in GaN, ZnO and GaAs. Other boundaries' levels weren't checked. Cells half as long again moved five narrowings by 0.02 eV (14%) on average, and more than doubled 3C-SiC's, which is polar.", "HSE06": {"perfect_gap_eV": 5.7, "narrowing_eV": -0.046, "last_filled_level": {"shift_eV": -0.009, "share_near_a_fault": 0.14, "k_in_the_plane": [0.0, 0.0]}, "first_empty_level": {"shift_eV": 0.036, "share_near_a_fault": 0.02, "k_in_the_plane": [0.5, 0.5]}}, "r2SCAN": {"perfect_gap_eV": 4.887, "narrowing_eV": -0.045, "last_filled_level": {"shift_eV": -0.01, "share_near_a_fault": 0.14, "k_in_the_plane": [0.0, 0.0]}, "first_empty_level": {"shift_eV": 0.036, "share_near_a_fault": 0.02, "k_in_the_plane": [0.5, 0.5]}}, "TASK": {"perfect_gap_eV": 5.297, "narrowing_eV": -0.044, "last_filled_level": {"shift_eV": -0.008, "share_near_a_fault": 0.14, "k_in_the_plane": [0.0, 0.0]}, "first_empty_level": {"shift_eV": 0.036, "share_near_a_fault": 0.02, "k_in_the_plane": [0.5, 0.5]}}, "agreement_on_the_narrowing": "The methods agree on the sign. They span 0.002, or 4% of their mean size."}, "rise_in_an_electron's_potential_energy_across_the_fault_towards_the_cation_face_eV": {"r2SCAN": 0.091, "HSE06": 0.094, "PBEsol": 0.096, "LDA": 0.088}, "at_the_fault_r2SCAN": {"energy_for_each_cell_of_the_plane_meV": 120.2, "area_of_that_cell_ang2": 5.64, "on_the_coarser_mesh_mJ_per_m2": 341, "expansion_along_the_normal_ang": 0.042, "layers_by_cubic_or_hexagonal_stacking": "ccccccccccchhcccccccccc", "nearest_inequivalent_atoms": [{"element": "N", "height_ang": -4.32, "stacking": "cubic", "neighbours_ang": "1 B at 1.521, 3 B at 1.556", "bader_charge_e": -2.27}, {"element": "B", "height_ang": -3.82, "stacking": "cubic", "neighbours_ang": "1 N at 1.520, 3 N at 1.556", "bader_charge_e": 2.28}, {"element": "N", "height_ang": -2.29, "stacking": "cubic", "neighbours_ang": "1 B at 1.520, 3 B at 1.558", "bader_charge_e": -2.28}, {"element": "B", "height_ang": -1.79, "stacking": "hexagonal", "neighbours_ang": "1 N at 1.533, 3 N at 1.558", "bader_charge_e": 2.27}, {"element": "N", "height_ang": -0.26, "stacking": "hexagonal", "neighbours_ang": "1 B at 1.533, 3 B at 1.560", "bader_charge_e": -2.27}, {"element": "B", "height_ang": 0.26, "stacking": "hexagonal", "neighbours_ang": "1 N at 1.532, 3 N at 1.560", "bader_charge_e": 2.27}, {"element": "N", "height_ang": 1.79, "stacking": "hexagonal", "neighbours_ang": "1 B at 1.532, 3 B at 1.558", "bader_charge_e": -2.27}, {"element": "B", "height_ang": 2.29, "stacking": "cubic", "neighbours_ang": "1 N at 1.520, 3 N at 1.558", "bader_charge_e": 2.28}, {"element": "N", "height_ang": 3.81, "stacking": "cubic", "neighbours_ang": "1 B at 1.520, 3 B at 1.556", "bader_charge_e": -2.28}, {"element": "B", "height_ang": 4.31, "stacking": "cubic", "neighbours_ang": "1 N at 1.521, 3 N at 1.556", "bader_charge_e": 2.27}]}, "perfect_crystal_r2SCAN": {"space_group": "F-43m (216)", "unstrained_cell_to_which_the_indices_refer": {"a_ang": 3.61, "b_ang": 3.61, "c_ang": 3.61, "alpha": 90.0, "beta": 90.0, "gamma": 90.0}, "bulk_modulus_at_fixed_shape_and_sites_GPa": 391, "unstrained_gap_eV": 5.0, "stress_xx_yy_zz_GPa_tension_positive": [-2.7, -2.7, -33.5], "atoms": [{"element": "N", "neighbours_ang": "1 B at 1.521, 3 B at 1.556", "bader_charge_e": -2.27}, {"element": "B", "neighbours_ang": "1 N at 1.521, 3 N at 1.556", "bader_charge_e": 2.28}]}, "structure_r2SCAN": {"space_group": "P3m1 (156)", "cell_ang": [[2.552, 0.0, 0.0], [1.276, 2.21, 0.0], [0.0, 0.0, 46.538]], "atoms_ang": ["B 0.000 0.000 -0.020", "N 0.000 0.000 1.500", "B 2.552 1.474 2.001", "N 2.552 1.474 3.522", "B 1.276 0.737 4.023", "N 1.276 0.737 5.543", "B 0.000 0.000 6.044", "N 0.000 0.000 7.565", "B 2.552 1.474 8.066", "N 2.552 1.474 9.587", "B 1.276 0.737 10.087", "N 1.276 0.737 11.608", "B 0.000 0.000 12.109", "N 0.000 0.000 13.630", "B 2.552 1.474 14.130", "N 2.552 1.474 15.651", "B 1.276 0.737 16.152", "N 1.276 0.737 17.673", "B 0.000 0.000 18.174", "N 0.000 0.000 19.694", "B 2.552 1.474 20.195", "N 2.552 1.474 21.715", "B 1.276 0.737 22.222", "N 1.276 0.737 23.755", "B 2.552 1.474 24.266", "N 2.552 1.474 25.798", "B 1.276 0.737 26.302", "N 1.276 0.737 27.822", "B 0.000 0.000 28.323", "N 0.000 0.000 29.844", "B 2.552 1.474 30.345", "N 2.552 1.474 31.865", "B 1.276 0.737 32.366", "N 1.276 0.737 33.887", "B 0.000 0.000 34.388", "N 0.000 0.000 35.909", "B 2.552 1.474 36.409", "N 2.552 1.474 37.930", "B 1.276 0.737 38.431", "N 1.276 0.737 39.952", "B 0.000 0.000 40.452", "N 0.000 0.000 41.973", "B 2.552 1.474 42.474", "N 2.552 1.474 43.995", "B 1.276 0.737 44.496", "N 1.276 0.737 46.016"]}, "run_times": ["r²SCAN relaxation of the perfect crystal, in the DFT code (2 atoms): 6 s on 8 vCPUs (AMD EPYC).", "r²SCAN relaxation of a fault, with single points of it and of the perfect crystal, in the DFT code (46 atoms): 245 s on 16 vCPUs (AMD EPYC 9755).", "HSE06 single points on r²SCAN's structures, in the DFT code (46 atoms): 566 s on 16 vCPUs (Intel Xeon).", "PBEsol search for the perfect crystal's volume, in the DFT code (2 atoms): 4 s on 8 vCPUs (AMD EPYC).", "PBEsol single points on r²SCAN's structures, in the DFT code (46 atoms): 143 s on 16 vCPUs (Intel Xeon).", "LDA search for the perfect crystal's volume, in the DFT code (2 atoms): 3 s on 8 vCPUs (AMD EPYC).", "LDA single points on r²SCAN's structures, in the DFT code (46 atoms): 93 s on 16 vCPUs (Intel Xeon).", "TASK single points on r²SCAN's structures, in the DFT code (46 atoms): 153 s on 16 vCPUs (AMD EPYC 9755)."]}